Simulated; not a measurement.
{"formula": "BaTa2F12", "space_group": "P1", "property": "lattice thermal conductivity", "of": {"temperature_K": 300}, "method": {"name": "the phonons' Boltzmann equation with three-phonon, four-phonon and isotope scattering, and wave-like tunnelling between branches, on forces from r²SCAN", "program": "The DFT code, phono3py 4.13 and FourPhonon 1.3, with our own scripts for the force constants", "known_error": "In our tests near 300 K, some in PBEsol, crystals that were too anharmonic for this method or had imaginary modes came out at 0.3 to 4 times the measured value."}, "notes": ["The crystal is taken as perfectly ordered, and any mixing of its elements on one kind of site, as in a solid solution, would usually lower the conductivity, and greatly if their masses differ widely.", "An element's sites are numbered in the order in which the structure lists them.", "Wavevectors q are in the reciprocal axes of the conventional cell.", "The values leave out spin–orbit coupling.", "The remaining notes are on the crystal's structure and ground state.", "The gap of a halide in r²SCAN is typically 25 to 35% too narrow, by our tests.", "With spin–orbit coupling a gap in r²SCAN is usually too narrow, so it needn't be nearer the real one than the gap without."], "caution": "Some of these results are doubtful; see the notes after them.", "values": {"conductivity_W_per_m_K": null}, "structure": {"cell": {"a": 5.709, "b": 5.693, "c": 8.737, "alpha": 79, "beta": 85.67, "gamma": 62.99}, "sites": [["Ba", "1a", 0, 0, 0], ["Ta", "1a", 0.36, 0.2672, 0.2193], ["Ta", "1a", 0.3335, 0.4611, 0.6353], ["F", "1a", 0.0033, 0.7026, 0.552], ["F", "1a", 0.1276, 0.1259, 0.3004], ["F", "1a", 0.2295, 0.622, 0.2594], ["F", "1a", 0.1741, 0.2533, 0.7581], ["F", "1a", 0.4461, 1.0127, 0.0739], ["F", "1a", 0.2744, 0.6879, 0.7814], ["F", "1a", 0.3807, 0.239, 0.4725], ["F", "1a", 0.5485, 0.4077, 0.0588], ["F", "1a", 0.5295, 0.6024, 0.5055], ["F", "1a", 0.7087, 0.0223, 0.2817], ["F", "1a", 0.651, 0.1984, 0.7484], ["F", "1a", 1.0733, 0.4689, 0.0595]], "relaxed_in": "r²SCAN", "starting_structure": "a calculated one from the Open Quantum Materials Database"}, "ground_state": {"method": "r²SCAN", "program": "dft", "energy_above_hull_meV_per_atom": 25, "magnetic_order": "none"}, "notes_on_the_results": {"notes": ["The conductivity isn't settled, since at 300 K the calculated widths of its phonons are on average 24.3% of their frequencies, counting none as over 100%, and we trust this perturbation theory only up to 8%. Without four-phonon scattering, whose calculated rates are unsure once they are so high, the mean width would be 7.3%. The fitted force constants give no imaginary phonon.", "The solution itself came to 0.51 W/(m K), as a mean over directions. That and the figures below may be far off, and count as no values. In our tests, crystals that were too anharmonic mostly came out at 0.4 to 0.9 times their measured conductivities, but CuI at 4 times. The force constants were fitted to the forces in 296 randomly displaced supercells, with Born charges found by perturbation theory with r²SCAN.", "By direction, the solution came to 0.52 W/(m K) along a, 0.46 along b and 0.56 along c.", "The heat capacity is 2.06 MJ/(m³ K). In displacements as large as classical thermal motion's, the cubic forces are 18% of the harmonic ones. The strongest bonds set that figure, which says little of a loosely held atom. Over all the modes, most of which carry little heat, the phonons' widths are on average 24.3% of their frequencies, and would be 7.3% without four-phonon scattering. Four-phonon collisions make 59% of the scattering of those that carry the heat.", "Half of the heat is carried by phonons below 30 cm⁻¹, and nine tenths below 549, in a spectrum that reaches 718 and whose widest gap runs from 388 to 460. Half is carried by free paths of over 0.57 nm, in modes that hold 1.8% of the heat capacity. Half is carried by phonons that are faster than 1.1 km/s, and half by those that live longer than 0.47 ps. These medians follow whichever modes still carry the heat, so more scattering can raise them.", "By frequency, in steps of 100 cm⁻¹ from zero, the shares of the heat are 62, 6, 12, 3, 2 and 11%, with 4% above 600. By branch, counted from the lowest at each wavevector, the first 6 carry 21, 20, 13, 1, 1 and 2%, and the other 39 together 42%.", "These are the 8 modes with the largest shares of the heat on this mesh of 567 wavevectors, each with its number of equivalent wavevectors, its frequency, speed and lifetime, and their joint share: branch 3 at q = (1/9, 0, 0), ×2, 16 cm⁻¹, 2.4 km/s, 3.0 ps, 2.7%; branch 1 at q = (1/9, 0, 0), ×2, 6 cm⁻¹, 1.1 km/s, 13 ps, 2.6%; branch 2 at q = (0, 0, 1/7), ×2, 10 cm⁻¹, 1.8 km/s, 5.8 ps, 2.2%; branch 3 at q = (1/9, 1/9, 0), ×2, 17 cm⁻¹, 2.0 km/s, 2.1 ps, 1.4%; branch 2 at q = (0, 1/9, 1/7), ×2, 12 cm⁻¹, 1.4 km/s, 4.2 ps, 1.2%; branch 3 at q = (0, 1/9, −1/7), ×2, 27 cm⁻¹, 2.5 km/s, 1.6 ps, 1.2%; branch 1 at q = (1/9, 0, −1/7), ×2, 10 cm⁻¹, 1.3 km/s, 5.3 ps, 1.2%; branch 2 at q = (1/9, 1/9, 0), ×2, 9 cm⁻¹, 1.2 km/s, 5.0 ps, 1.1%. The modes nearest Γ also stand for the longer waves that the mesh misses, so their shares, and those of the lowest frequencies, depend on the mesh. The four-phonon rates are sampled at random, so the lifetime and share of a mode that is scattered mostly that way can be far off.", "It would be 34% higher without four-phonon scattering, the same with one isotope of each element, and the same by relaxation times, which treat every collision as resisting the flow. Tunnelling between modes gives 86% of it, or 0.44 W/(m K), which is left out of the shares of the heat above. In grains of 100 nm, whose walls scatter every phonon, it is 0.51 W/(m K), or 100% as much. That includes 0.44 W/(m K) of tunnelling, which was calculated again with the walls' scattering added to the modes' widths. Of the heat in those grains, tunnelling aside, half is carried below 32 cm⁻¹ and nine tenths below 550, and the lowest three branches carry 53%. With tunnelling, the conductivity within such a grain is 0.51 W/(m K) along a, 0.46 along b and 0.56 along c. Tunnelling isn't calculated again for the mean values without four-phonon scattering and with one isotope of each element, but is held at 0.44 W/(m K).", "By the fitted force constants, the lowest optical mode at Γ is 40 cm⁻¹, with 83% of its kinetic energy on F (22% on F1 and 18% on F9) and 15% on Ta; and the lowest mode of the waves that double the cell, at q = (0, 0, 1/2), is 15 cm⁻¹, moving the atoms mostly along a, with 42% of its kinetic energy on Ta (22% on Ta1 and 21% on Ta2), 39% on F and 19% on Ba. Under 40 cm⁻¹ the fit can be off by tens of cm⁻¹, and can hide a weak instability. A mode can be low because its atoms are heavy, so these shares needn't show which atom is held most loosely.", "At 300 K its phonons are strongly damped. Heat then also shifts their frequencies, which is left out, and can change the value by a third or more.", "In its harmonic spectrum, by frozen waves, a mode at Γ or on the zone's boundary is too soft, beside the calculation's noise, to be sure of its frequency or that it's real.", "The remaining notes are on the crystal's structure and ground state.", "The crystal's relaxation moved far from the starting structure."]}, "run_times": {"this_property": ["Drawing of randomly displaced supercells: 4 s on 4 vCPUs (AMD EPYC).", "r²SCAN single point, 182 runs: from 5 s (75 atoms, 3 k-points) to 35 s (75 atoms, 6 k-points) on 16 vCPUs, summing to 46 min.", "r²SCAN single point, 118 runs: from 16 s (45 atoms, 4 k-points) to 44 s (45 atoms, 2×2×2 k-mesh) on 4 vCPUs (Intel Xeon), summing to 57 min.", "r²SCAN DFPT permittivity and Born charges with their ground state (15 atoms, 40 k-points, further k-points of its own for the field's response): 20 s on 16 vCPUs (Intel Xeon).", "phono3py and FourPhonon, phonon Boltzmann transport with three-phonon scattering and randomly sampled four-phonon processes, after a fit of force constants to given forces (15 atoms, 567 three-phonon q-points): 20 min on 32 vCPUs (AMD EPYC).", "Together these used 27 vCPU-hours."]}}